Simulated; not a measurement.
{"formula": "Ti4In5Al", "space_group": "P4/m", "property": "orbital make-up of the electronic states", "method": {"name": "r²SCAN, with Löwdin's projections of the states", "program": "our DFT code", "known_error": "In our tests on 61 crystals, our DFT code and VASP agreed within 0.05 eV on a centre and 1 point on a share nine times in ten, but another choice of orbitals often changes a share by 10 to 60% of itself, and typically moves a centre by 0.1 eV, or by 0.3 for an early metal's d and 0.7 for a metal's p."}, "notes": ["Our DFT code projects the states on free atoms' orbitals, made orthogonal by Löwdin's method, and our own script averages over energy, so counts and shares are approximate.", "A shell's centre is the mean energy of the middle 80% of its filled states, over all its element's atoms, and its marks are the means around their 10% and 90% points. Its count includes its share of the bonds, so a formally empty shell has one too.", "Energies are from the Fermi level, and states are counted down to −17 eV. A shell may have gaps between its marks, so its centre is a mean and needn't be a level. Weight in a distant band can pull a mark far out, and the centre too.", "Densities of states are of both spins, and are converged to about 5%, except beside narrow peaks and in dips. Those at the Fermi level are averaged over about 0.1 eV, so beside a steep edge they take in its tail.", "The rest of the states lies in shells that aren't named, such as most elements' outer s, or in no orbital, as between the atoms. Most metals' empty p shells aren't projected on, so their neighbours' counts and shares take in part of that weight.", "These states are calculated without spin–orbit coupling, which would split In 5p."], "caution": "The crystal's structure or ground state is in some doubt; see the notes after the results.", "structure": {"cell": {"a": 6.672, "c": 4.304}, "sites": [["Ti", "4j", 0.2088, 0.3856, 0], ["In", "1a", 0, 0, 0], ["In", "4k", 0.1136, 0.6812, 0.5], ["Al", "1d", 0.5, 0.5, 0.5]], "relaxed_in": "r²SCAN", "starting_structure": "a calculated one from the Open Quantum Materials Database"}, "values": {"filled_shells": {"Ti 3d": {"electrons_per_atom": 3.0, "centre_eV": -1.31, "lower_mark_eV": -3.9, "upper_mark_eV": -0.3}, "In 5s": {"electrons_per_atom": 1.1, "centre_eV": -6.12, "lower_mark_eV": -9.3, "upper_mark_eV": -2.2}, "In 5p": {"electrons_per_atom": 2.3, "centre_eV": -3.47, "lower_mark_eV": -7.7, "upper_mark_eV": -1.0}, "Al 3p": {"electrons_per_atom": 2.4, "centre_eV": -3.28, "lower_mark_eV": -7.1, "upper_mark_eV": -1.2}}, "states_at_the_fermi_level_per_eV_per_atom": 0.52, "mean_states_per_eV_per_atom_in_ranges_from_the_fermi_level": {"−1.5 to 0 eV": 0.72, "−0.3 to 0 eV": 0.55, "0 to 0.3 eV": 0.5, "0 to 1.5 eV": 0.9}, "shares_at_the_fermi_level_percent": {"Ti 3d": 77, "In 5p": 12, "In 5s": 2, "Al 3p": 2, "the rest": 6}, "states_at_the_fermi_level_per_eV_per_atom_of_its_element": {"Ti 3d": 1.01, "In 5s": 0.026, "In 5p": 0.13, "Al 3p": 0.12}}, "ground_state": {"method": "r²SCAN", "program": "our DFT code", "energy_above_hull_meV_per_atom": 65, "magnetic_order": "antiferromagnetic", "kind_of_order_is_decided_in_this_method": false}, "notes_on_the_results": {"notes": ["Within 1.5 eV of the Fermi level the density of states, per eV and atom and averaged over about 0.1 eV, is highest (1.59) at +1.40 eV. Within 1.5 eV of the Fermi level it is lowest (0.45) at +0.25 eV.", "The remaining notes are on the crystal's structure and ground state.", "The magnetic order is undecided, since the lowest states are too close to rank with confidence. Only some starts reach its moments, and DFT often gives such a metal moments that the real one lacks, so this one's may not be real."]}, "run_times": {"this_property": ["Our DFT code, r²SCAN single point with density of states (20 atoms, 144 k-points, 800-point k-mesh for the density of states, spin-polarised): 84 s on 16 vCPUs (Intel Xeon)."]}}